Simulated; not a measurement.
{"formula": "LaPd7O12", "space_group": "Im-3", "property": "electric field gradients and quadrupole couplings", "method": {"name": "r²SCAN", "program": "dft", "known_error": "In our tests on 74 crystals, none a known magnet or with a U, 83 quadrupole couplings lay typically 10% from the measured ones, but small ones can be far off, and in four salts with nearly degenerate d orbitals Fe's Mössbauer splittings were mostly 1.6 to 3 times too large."}, "notes": ["The gradients are for atoms at rest. Vzz is the tensor's principal value of largest size. A coupling is the size of eQVzz/h, for the isotope's tabulated quadrupole moment Q (Stone, IAEA, INDC(NDS)-0833, 2021). A site's number counts its element's sites in the structure's order.", "The gradients are those of the magnetic state, whose order, uneven filling of the orbitals or slight distortion can give a site a gradient or an asymmetry that the structure's symmetry forbids. Where it makes a site's atoms differ, the largest is given. An NQR line leaves out the hyperfine field of that order, which would split it.", "The remaining notes are on the crystal's structure and ground state.", "Without a U, r²SCAN can turn an insulating oxide or halide with moments into a metal.", "r²SCAN can give a metal moments that are too large, or that the real one lacks, and can choose the wrong order."], "caution": "Some of these results are doubtful; see the notes after them.", "values": {"sites": {"La": {"Vzz_1e21_V_per_m2": 0.0}, "Pd1": {"Vzz_1e21_V_per_m2": null}, "Pd2": {"Vzz_1e21_V_per_m2": null}, "O": {"Vzz_1e21_V_per_m2": -14.4, "asymmetry": 0.68, "Vzz_axis": "along ⟨110⟩", "isotope": "17O", "quadrupole_coupling_size_MHz": 8.89, "highest_NQR_line_MHz": 2.48}}}, "structure": {"cell": {"a": 7.651}, "sites": [["La", "2a", 0, 0, 0], ["Pd", "6b", 0, 0.5, 0.5], ["Pd", "8c", 0.25, 0.25, 0.25], ["O", "24g", 0, 0.1675, 0.2996]], "relaxed_in": "r²SCAN", "starting_structure": "a guess, made by putting other elements into another crystal's structure, and relaxing or resizing it with learned potentials"}, "ground_state": {"method": "r²SCAN", "program": "dft", "energy_above_hull_meV_per_atom": 6, "magnetic_order": "ferromagnetic", "kind_of_order_is_decided_in_this_method": false}, "notes_on_the_results": {"notes": ["In 10²¹ V/m², Vzz comes out as −11.7 (asymmetry 0.17) at Pd1 and −3.16 (asymmetry 0.00) at Pd2. That isn't given as a value, since it's what is left of large parts that cancel, on which our codes have disagreed.", "By Löwdin's projections, O's p orbital along the axis of Vzz holds 1.83 electrons, and the two across it 1.52 each on average. These counts move charge from anions to cations, so they compare only between sites with like neighbours, and to about 0.03 electron. In our tests such counts followed large changes of a gradient, but not always those of about 10%.", "The remaining notes are on the crystal's structure and ground state.", "The magnetic order is undecided, since the lowest states are too close to rank with confidence.", "The Pd ions lie on a symmetry axis and, by a rough count from the net moment, may have their d level partly filled. Uniform strains that split it led to no clearly lower state, but no run started from a Jahn–Teller distortion that alternates from ion to ion. So r²SCAN could have missed a gap that needs such a distortion, or an order of the orbitals or charges."]}, "run_times": {"this_property": ["r²SCAN single point with electric field gradients, 2 runs (20 atoms, spin-polarised): 25 s (8×8×8 k-mesh) and 36 s (864 k-points) on 16 vCPUs (Intel Xeon).", "r²SCAN single point (20 atoms, 8×8×8 k-mesh, spin-polarised): 44 s on 16 vCPUs (Intel Xeon).", "Together these used 28 vCPU-minutes."]}}